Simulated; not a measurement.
{"formula": "La5Cu4P4O4Cl2", "space_group": "I4/mmm", "property": "Bader charges", "method": {"name": "r²SCAN, with Bader's analysis of the density", "program": "our DFT code", "known_error": "In our tests on over 100 crystals, our DFT code's and VASP's mean charges of an element differed by 0.01 e in the median, and by about 0.3 e at most, in perchlorates, where our DFT code's match a calculation with all the electrons."}, "notes": ["Sites are numbered by element in the order of the structure's list, and are given only where an element's atoms differ by 0.05 e or more.", "A Bader charge is not an oxidation state: in a salt it's usually smaller, and in an alloy it also counts how the atoms share the space.", "Our own script averages the atoms' charges, and gives any maximum of the density on a bond between two like atoms of a non-metal or metalloid to those atoms.", "Electrons between the atoms, as in an electride, count as an atom's unless the density has a maximum there.", "The remaining notes are on the crystal's structure and ground state.", "r²SCAN binds monovalent Cu in oxides too weakly against divalent Cu and the metal, by about 0.1 eV for each Cu atom in our test against measurement. So it makes Cu₂O unstable against CuO and Cu, though the real one is stable."], "structure": {"cell": {"a": 4.062, "c": 40.925}, "sites": [["La", "2a", 0, 0, 0], ["La", "4e", 0, 0, 0.1939], ["La", "4e", 0, 0, 0.3663], ["Cu", "8g", 0, 0.5, 0.0612], ["P", "4e", 0, 0, 0.0896], ["P", "4e", 0, 0, 0.4725], ["O", "8g", 0, 0.5, 0.1637], ["Cl", "4e", 0, 0, 0.2728]], "relaxed_in": "r²SCAN", "starting_structure": "a calculated one from the Materials Project"}, "values": {"mean_charges_e": {"La": 1.97, "Cu": 0.2, "P": -0.93, "O": -1.34, "Cl": -0.79}, "charges_of_unlike_sites_e": {"La1": 1.56, "La2": 2.12, "La3": 2.03, "P1": -1.01, "P2": -0.84}, "mean_basin_volumes_Å3": {"La": 19.3, "Cu": 13.0, "P": 20.9, "O": 13.0, "Cl": 26.7}}, "ground_state": {"method": "r²SCAN", "program": "our DFT code", "energy_above_hull_meV_per_atom": 2, "magnetic_order": "none"}, "run_times": {"this_property": ["Our DFT code, r²SCAN single point with Bader charges (19 atoms, 288 k-points): 18 s on 16 vCPUs (AMD EPYC)."]}}